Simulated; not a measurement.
{"formula": "V3WSe8", "space_group": "Cm", "property": "relaxed structure and formation energy", "method": {"name": "r²SCAN+rVV10", "program": "dft", "known_error": "On layered crystals in our tests, it missed measured formation enthalpies by 0.08 eV per atom and volumes by 1.9% on average. Its competing phases and elements may have used one too. Put on one zero, their energies agreed within 0.13 meV per atom in nine of ten, but about one magnetic run in fifty ended in another state."}, "notes": ["A learned potential took the relaxation's first steps, and DFT finished it. No distortion of lower symmetry was looked for, except any that an order of spins or orbitals brings, so the crystal may be unstable against one.", "The values with spin–orbit coupling rest on a further run, with no atom moved and the spins started along c. All the others leave it out.", "The hull is built from a list of measured and predicted phases of these elements, in the same method. Most of those were relaxed by a learned potential and then loosely by DFT, which in a few left the potential's cell as it was.", "In our tests the cohesive energies of 22 transition metals missed by 0.4 eV per atom on average, and a compound carries its elements' errors in proportion.", "A label such as V1 counts that element's sites, in the structure's order.", "The formation energy is relative to bcc V, bcc W and trigonal Se.", "Our list of phases has no other structure of this formula, so none was compared.", "Its gap is called direct or indirect in the zone of the magnetic cell, which is twice as large as the crystal's primitive cell and folds its bands.", "r²SCAN+rVV10 can choose the wrong magnetic order, or give one to a crystal that really has none."], "caution": "Some of these results are doubtful; see the notes after them.", "structure": {"cell": {"a": 12.991, "b": 3.32, "c": 11.542, "beta": 98.62}, "sites": [["V", "2a", 0, 0, 0], ["V", "2a", 0.0006, 0, 0.5057], ["V", "2a", 0.5, 0, 0.2512], ["W", "2a", 0.5004, 0, 0.7443], ["Se", "2a", 0.1225, 0, 0.3556], ["Se", "2a", 0.1263, 0, 0.8549], ["Se", "2a", 0.3736, 0, 0.5577], ["Se", "2a", 0.3769, 0, 0.0639], ["Se", "2a", 0.6234, 0, 0.1054], ["Se", "2a", 0.6279, 0, 0.601], ["Se", "2a", 0.8743, 0, 0.8119], ["Se", "2a", 0.878, 0, 0.3147]], "relaxed_in": "r²SCAN+rVV10", "before_relaxation": {"source": "a guess, made by putting other elements into another crystal's structure, and relaxing or resizing it with learned potentials", "space_group": "Cm", "cell": {"a": 15.297, "b": 3.335, "c": 11.568, "beta": 97.56}, "sites": [["V", "2a", 0, 0, 0], ["V", "2a", 0.0009, 0, 0.5067], ["V", "2a", 0.5004, 0, 0.2524], ["W", "2a", 0.5005, 0, 0.7513], ["Se", "2a", 0.1047, 0, 0.3544], ["Se", "2a", 0.1079, 0, 0.8561], ["Se", "2a", 0.3941, 0, 0.5644], ["Se", "2a", 0.3958, 0, 0.0684], ["Se", "2a", 0.6045, 0, 0.1041], ["Se", "2a", 0.6077, 0, 0.6021], ["Se", "2a", 0.8927, 0, 0.8183], ["Se", "2a", 0.8967, 0, 0.3187]]}}, "values": {"formation_energy_eV_per_atom": -0.775, "energy_above_hull_meV_per_atom": 21, "cohesive_energy_eV_per_atom": 4.51, "band_gap_eV": 0.09, "gap_is_direct": false, "least_direct_gap_eV": 0.39, "density_g_per_cm3": 6.53, "volume_Å3_per_atom": 20.51, "magnetic_order": "antiferromagnetic", "kind_of_order_is_decided_in_this_method": true, "net_moment_μB_per_formula_unit": 0.0, "formation_energy_with_spin_orbit_eV_per_atom": -0.77, "band_gap_with_spin_orbit_eV": 0.09, "dimensions_of_bonding": 2, "is_polar": true, "nearest_neighbours_Å": {"V–Se": 2.48, "W–Se": 2.51}, "neighbours": {"V1 and V2": "6 Se at 2.48 to 2.52 Å, 4 V at 3.32 to 3.37 Å and 2 W at 3.22 to 3.39 Å [VSe₆ trigonal prism]", "V3": "6 Se (4 at 2.48 and 2 at 2.49 Å) and 6 V (2 at 3.32, 2 at 3.34 and 2 at 3.37 Å) [VSe₆ trigonal prism]", "W": "6 Se (2 at 2.51 and 4 at 2.54 Å), 4 V (2 at 3.22 and 2 at 3.39 Å) and 2 W at 3.32 Å [WSe₆ trigonal prism]", "Se1, Se4, Se5 and Se8": "3 V at 2.48 to 2.52 Å", "Se2 and Se7": "1 V at 2.51 Å and 2 W at 2.54 Å", "Se3 and Se6": "2 V at 2.48 Å and 1 W at 2.51 Å"}, "lowest_mixture_of_other_formulas": [{"formula": "V5Se8", "space_group": "C2/m", "share_of_atoms": 0.56, "formation_energy_eV_per_atom": -0.987, "structure_is_from": "the Materials Project"}, {"formula": "WSe2", "space_group": "P6_3/mmc", "share_of_atoms": 0.25, "formation_energy_eV_per_atom": -0.614, "structure_is_from": "the Materials Project"}, {"formula": "V2Se9", "space_group": "C2/c", "share_of_atoms": 0.19, "formation_energy_eV_per_atom": -0.471, "structure_is_from": "the Materials Project"}], "energy_above_that_mixture_meV_per_atom": 21}, "notes_on_the_results": {"notes": ["Through their 6 Se, V1 and V2 each share edges with 4 V and 2 W. Through its 6 Se, V3 shares edges with 6 V. Through its 6 Se, W shares edges with 4 V and 2 W.", "The strongest bonds, judged by their lengths, form layers, and the shortest contact between those is Se–Se at 3.70 Å.", "Calculated moments can open a gap as narrow as this crystal's in one that is really a metal, as r²SCAN's do in TaSe₂, though a real gap may also be wider."]}, "run_times": {"relaxation_and_ground_state": ["The learned potential PET-OMat, first guess at the structure, which DFT may not use (12 atoms): 13 s on 4 vCPUs (Intel Xeon).", "r²SCAN+rVV10 single point (12 atoms, 48 k-points, spin-polarised): 39 s on 4 vCPUs (AMD EPYC).", "r²SCAN+rVV10 single point, 35 runs (light settings): from 15 s (12 atoms, 225 k-points) to 4.2 min (24 atoms, 144 k-points, spin-polarised) on 16 vCPUs (AMD EPYC), summing to 43 min.", "r²SCAN+rVV10 relaxation, 8 runs (spin-polarised): from 48 s (12 atoms, 400 k-points, 2 steps) to 3.2 min (24 atoms, 90 k-points, 8 steps) on 16 vCPUs (AMD EPYC), summing to 14 min.", "r²SCAN+rVV10 single point with band energies, 3 runs (24 atoms, spin-polarised): from 39 s (60 k-points, bands at 12 k-points) to 2.5 min (320 k-points, bands at 130 k-points) on 16 vCPUs (AMD EPYC), summing to 5.3 min.", "r²SCAN+rVV10+SOC single point with band energies (24 atoms, 60 k-points, bands at 12 k-points): 12 min on 16 vCPUs (AMD EPYC).", "Together these used 20 vCPU-hours."]}}